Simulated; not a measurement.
{"formula": "CaAu7", "space_group": "Fm-3m", "property": "Bader charges", "method": {"name": "r²SCAN, with Bader's analysis of the density", "program": "our DFT code", "known_error": "In our tests on over 100 crystals, our DFT code's and VASP's mean charges of an element differed by 0.01 e in the median, and by about 0.3 e at most, in perchlorates, where our DFT code's match a calculation with all the electrons."}, "notes": ["Sites are numbered by element in the order of the structure's list, and are given only where an element's atoms differ by 0.05 e or more.", "A Bader charge is not an oxidation state: in a salt it's usually smaller, and in an alloy it also counts how the atoms share the space.", "Our own script averages the atoms' charges, and gives any maximum of the density on a bond between two like atoms of a non-metal or metalloid to those atoms.", "Electrons between the atoms, as in an electride, count as an atom's unless the density has a maximum there.", "The values leave out spin–orbit coupling."], "structure": {"cell": {"a": 8.383}, "sites": [["Ca", "4a", 0, 0, 0], ["Au", "4b", 0.5, 0.5, 0.5], ["Au", "24d", 0, 0.25, 0.25]], "relaxed_in": "r²SCAN", "starting_structure": "a calculated one from the Alexandria database"}, "values": {"mean_charges_e": {"Ca": 1.41, "Au": -0.2}, "charges_of_unlike_sites_e": {"Au1": 0.0, "Au2": -0.23}, "mean_basin_volumes_Å3": {"Ca": 11.3, "Au": 19.4}}, "ground_state": {"method": "r²SCAN", "program": "our DFT code", "energy_above_hull_meV_per_atom": 107, "magnetic_order": "none"}, "run_times": {"this_property": ["Our DFT code, r²SCAN single point with Bader charges (8 atoms, 9×9×9 k-mesh): 18 s on 4 vCPUs (Intel Xeon)."]}}